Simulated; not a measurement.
{"formula": "Ba2Mn3(SeO3)6", "space_group": "P2_1/c", "property": "band gap", "method": {"name": "HSE06, without phonons or spin–orbit coupling", "program": "dft", "known_error": "In our tests on 44 magnetic insulators of 3d metals, HSE06 missed the measured gap, mostly an edge of absorption, by 0.7 eV on average, and was usually too wide."}, "notes": ["Whether the gap is direct is judged in the zone of the magnetic cell, which is twice as large as the crystal's primitive cell and folds its bands.", "The remaining notes are on the crystal's structure and ground state.", "r²SCAN+U can choose the wrong magnetic order, or give one to a crystal that really has none."], "structure": {"cell": {"a": 5.49, "b": 9.097, "c": 17.79, "beta": 94.57}, "sites": [["Ba", "4e", 0.0195, 0.1648, 0.7965], ["Mn", "2a", 0, 0, 0], ["Mn", "4e", 0.4849, 0.5002, 0.8355], ["Se", "4e", 0.0089, 0.1405, 0.568], ["Se", "4e", 0.4963, 0.1481, 0.187], ["Se", "4e", 0.4999, 0.7042, 0.5466], ["O", "4e", 0.0908, 0.1823, 0.0793], ["O", "4e", 0.1382, 0.6078, 0.8533], ["O", "4e", 0.2378, 0.6375, 0.5769], ["O", "4e", 0.261, 0.5997, 0.2533], ["O", "4e", 0.2837, 0.0675, 0.2398], ["O", "4e", 0.2816, 0.0435, 0.5825], ["O", "4e", 0.2958, 0.0681, 0.9322], ["O", "4e", 0.3956, 0.1821, 0.3788], ["O", "4e", 0.4449, 0.1744, 0.7187]], "relaxed_in": "r²SCAN+U (U = 1.7 eV on Mn)", "starting_structure": "a measured one from the Crystallography Open Database"}, "values": {"band_gap_eV": 2.34, "gap_type": "direct", "least_direct_gap_eV": 2.34, "sizes_of_the_largest_moments_within_atomic_spheres_μB": {"Mn": 4.3}}, "ground_state": {"method": "r²SCAN+U", "program": "dft", "energy_above_hull_meV_per_atom": 0, "band_gap_eV": 1.14, "magnetic_order": "antiferromagnetic"}, "run_times": {"this_property": ["HSE06 single point with band energies (116 atoms, 4 k-points, bands at 2 k-points, spin-polarised): 4.3 min on 32 vCPUs (AMD EPYC)."]}}